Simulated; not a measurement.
{"formula": "Zr2B", "space_group": "R-3m", "property": "phonon-limited electrical resistivity", "method": {"name": "Harmonic phonons and their coupling to the electrons by linear response in r²SCAN, without spin–orbit coupling, and then the Boltzmann equation, whose result our own script scales to the converged plasma energy", "program": "dft", "known_error": "In our tests it gave 0.35 to 1.6 times the measured resistivities of 37 compounds, and typically 0.85 times."}, "notes": ["The mesh of phonons stands for a supercell 13 Å wide. The electrons' smearing of 0.4 eV, with which the phonons were calculated, can hide a weak charge-density wave. For the sums over the Fermi surface, the phonons and their coupling were interpolated onto a much denser mesh.", "The resistivity that is given without an axis is the inverse of the conductivity's mean over directions, the mean free path is a mean too, and the plasma energy a root mean square.", "The wire is a square one along the best of three directions at right angles, whose walls scatter every electron diffusely. Wires in other directions may differ: in our two tests on cubic metals, they gave up to 7% more in NiAl, and about twice as much in ReO₃.", "In our tests on 20 superconductors, λ in r²SCAN was typically 1.5 times the value inferred from experiment."], "caution": "Some of these results are doubtful; see the notes after them.", "structure": {"cell": {"a": 3.203, "c": 34.492}, "sites": [["Zr", "6c", 0, 0, 0.0499], ["Zr", "6c", 0, 0, 0.2035], ["B", "6c", 0, 0, 0.3335]], "relaxed_in": "r²SCAN", "starting_structure": "a calculated one from the Alexandria database"}, "values": {"resistivity_300K_microohm_cm": 42, "resistivity_by_axis_300K_microohm_cm": {"a": 33, "c": 93}, "resistivity_rise_300K_percent_per_K": 0.37, "resistivity_77K_microohm_cm": 6.8, "resistivity_of_8nm_wire_along_best_of_three_axes_300K_microohm_cm": 46, "current_weighted_mean_free_path_300K_nm": 4.3, "drude_lifetime_300K_fs": 8.4, "electronic_thermal_conductivity_by_wiedemann_franz_300K_W_per_m_K": 17, "plasma_energy_eV": 3.7, "plasma_energy_by_axis_eV": {"a": 4.2, "c": 2.5}, "root_mean_square_fermi_speed_1e6_m_per_s": 0.41, "states_of_both_spins_at_fermi_level_per_eV_per_atom": 0.52, "electron_phonon_coupling_lambda": 0.53, "transport_electron_phonon_coupling": 0.53, "phonon_energy_below_which_half_of_the_transport_coupling_lies_meV": 16, "phonon_energy_below_which_half_of_the_resistivity_at_77K_lies_meV": 12}, "ground_state": {"method": "r²SCAN", "program": "dft", "energy_above_hull_meV_per_atom": 32, "magnetic_order": "none"}, "notes_on_the_results": {"notes": ["In μΩ cm, the resistivity is 1207 times the transport coupling, λ_tr, over the square of the plasma energy in eV, times 0.95 for how fully 300 K excites the phonons, and times 0.96 for the rest: the current favours the states that scatter least, and the bands change within kT of the Fermi level. The rise with temperature and the value at 77 K are by Ziman's formula, which at 77 K lay 10 to 80% above the full Boltzmann equation in our tests.", "The mean free path isn't scaled to the converged plasma energy, and its convergence with the mesh for the Fermi surface wasn't checked. With an eighth of the points on the mesh for the Fermi surface, the resistivity comes out within 1%, and the wire's differs by under 1%. The full mesh's density of states is within 3% of the converged one. The phonons' own mesh wasn't refined. At q = (0, 0, 1.5) and q = (0.5, 0, 0.5) in the reciprocal axes of the cell that is given, where a distortion would double the primitive cell, the phonons are merely interpolated, so an instability there could be missed."]}, "run_times": {"this_property": ["r²SCAN single point, 2 runs (6 atoms): 5 s (98 k-points) and 13 s (1,024 k-points) on 4 vCPUs (AMD EPYC).", "r²SCAN relaxation (6 atoms, 432 k-points, 3 steps): 10 s on 4 vCPUs (AMD EPYC).", "r²SCAN DFPT electron–phonon coupling with its ground state, Boltzmann resistivity and Eliashberg equations (6 atoms, 432 k-points, 16-point q-mesh, 8,192-point fine k- and q-mesh): 6.5 min on 60 vCPUs (AMD EPYC).", "Together these used 6.5 vCPU-hours."]}}